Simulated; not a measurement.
{"formula": "GeSb2Te4", "space_group": "Pbam", "property": "surface energy and band edges", "of": {"face": "(0 1 0)", "termination": "Te, with Sb at 0.83 Å beneath it as cut"}, "method": {"name": "r²SCAN+rVV10 on a slab, with HSE06 for the band edges that are marked so", "program": "dft", "known_error": "In our tests on ten faces, ionisation energies were on average 0.4 eV off in HSE06 and 0.8 in r²SCAN, and up to 1.1 and 1.7 too low (MgO), and seven faces' affinities 0.3 and 0.4 eV off on average, and up to 0.9 and 1.2; the surface energy is untested."}, "notes": ["Layers, chains or molecules can stay where the learned potential left them, with forces under the limit, so the outer atoms' moves are unsure.", "The cut breaks no bond between nearest neighbours.", "The slab is bare and stoichiometric. A learned potential (PET-OMat) chose its cut and starting positions, from which r²SCAN+rVV10 relaxed it, with its middle held. A reconstruction may have been missed.", "The values leave out spin–orbit coupling.", "The remaining notes are on the crystal's structure and ground state.", "Without spin–orbit coupling, a narrow gap in r²SCAN+rVV10 of a compound of Sb, Te, Hg or Tl can be too wide as well as too narrow."], "caution": "The crystal's structure or ground state is in some doubt; see the notes after the results.", "values": {"surface_energy_J_per_m2": 0.2, "ionisation_energy_eV": 4.41, "electron_affinity_eV": 4.26, "ionisation_energy_hse06_eV": 4.5, "electron_affinity_hse06_eV": 4.14, "gap_at_face_eV": 0.14, "tensile_surface_stress_averaged_over_directions_N_per_m": 0.1, "outer_atoms_move_out_from_slab_middle_A": {"Te": 0.01}}, "structure": {"cell": {"a": 8.022, "b": 14.026, "c": 4.152}, "sites": [["Ge", "2a", 0, 0, 0], ["Sb", "4h", 0.1686, 0.3593, 0.5], ["Te", "4g", 0.1021, 0.8003, 0], ["Te", "4h", 0.2444, 0.0512, 0.5]], "relaxed_in": "r²SCAN+rVV10", "starting_structure": "a calculated one from the Alexandria database", "slab": {"atoms": 28, "thickness_A": 28.1, "surface_cell": {"a": 4.15, "b": 8.02, "gamma": 90.0}}}, "ground_state": {"method": "r²SCAN+rVV10", "program": "dft", "energy_above_hull_meV_per_atom": 83, "magnetic_order": "none"}, "notes_on_the_results": {"notes": ["The remaining notes are on the crystal's structure and ground state.", "Another structure of this formula, one from Alexandria in space group R-3m, whose strongest bonds, judged by their lengths, form layers, lies 75 meV per atom below the crystal."]}, "run_times": {"this_property": ["The learned potential PET-OMat, first guess at the structure, which DFT may not use (14 atoms): 10 s on 4 vCPUs (AMD EPYC).", "The learned potential PET-OMat, screening and relaxations of candidate slabs, 3 runs (at most 128 atoms): from 42 s (1 face) to 8.3 min (14 faces) on 16 vCPUs, summing to 9.8 min.", "r²SCAN+rVV10 relaxation in a fixed cell, 6 runs (cell with vacuum): from 11 s (14 atoms, 18 k-points, 4 steps) to 70 s (28 atoms, 12 k-points, 9 steps) on 16 vCPUs (AMD EPYC), summing to 5.1 min.", "r²SCAN+rVV10 single point, 7 runs: from 13 s (14 atoms, 8 k-points, cell with vacuum) to 38 s (28 atoms, 8 k-points, cell with vacuum) on 4 vCPUs (AMD EPYC), summing to 2.9 min.", "r²SCAN+rVV10 single point, 5 runs (cell with vacuum): from 20 s (28 atoms, 14 k-points) to 40 s (42 atoms, 14 k-points) on 16 vCPUs (AMD EPYC), summing to 2.4 min.", "r²SCAN+rVV10 single point with band energies, 3 runs (cell with vacuum): from 49 s (28 atoms, 28 k-points, bands at 26 k-points) to 97 s (42 atoms, 14 k-points, bands at 21 k-points) on 16 vCPUs (AMD EPYC), summing to 3.6 min.", "r²SCAN+rVV10 single point with band energies, 2 runs (14 atoms, bands at 1 k-point): 16 s (32 k-points) and 16 s (40 k-points) on 4 vCPUs (AMD EPYC).", "HSE06 single point with band energies (14 atoms, 32 k-points, bands at 6 k-points): 47 s on 32 vCPUs (AMD EPYC).", "HSE06 single point with band energies, 2 runs (14 atoms, 32 k-points): 44 s (bands at 7 k-points) and 46 s (bands at 8 k-points) on 32 vCPUs (AMD EPYC).", "HSE06 single point, 3 runs (cell with vacuum): from 33 s (14 atoms, 8 k-points) to 2.1 min (28 atoms, 8 k-points) on 16 vCPUs (AMD EPYC), summing to 3.8 min.", "Together these used 8.0 vCPU-hours.", "These runs were for 3 cuts of its faces together."]}}